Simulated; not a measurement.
{"property": "hyperfine couplings of a paramagnetic defect, as ESR and ENDOR would see them", "host": "α-Al₂O₃", "formula": "Al2O3", "defect": "an interstitial Ag", "symbol": "Ag_i", "charge": 0, "spin_S": "1/2", "method": "Every coupling is calculated by DFT, and not measured, in the plane-wave PAW program VASP 6.6.1 (a patched build), with the tensors as in Szász, Hornos, Marsman and Gali (Phys. Rev. B 88, 075202). Each is under its method's name: the screened hybrid HSE06; DD-PBE0, an unscreened hybrid with a share of 1/ε∞ = 0.322 of exact exchange (with ε∞ from r²SCAN in our DFT code); the meta-GGA r²SCAN; or the GGA PBEsol. With less exact exchange a trapped carrier tends to spread further. The cell has 190 sites, on r²SCAN's lattice from our DFT code, with the Γ point alone, a cutoff of 400 eV and the PAW files Ag_sv_GW, Al_GW and O. The starting structure and the spin came from an earlier search over sites, shapes and spins, in r²SCAN and HSE06 in our DFT code. HSE06 relaxed it at that spin, aiming at forces under 0.05 eV/Å. Each method was then made self-consistent at that one structure and spin, from HSE06's orbitals. The contact term includes VASP's perturbative term for the core's polarisation at Ag and O, which VASP finds with a GGA's potential in every method. It leaves out the frozen core's polarisation at Al. The calculation is scalar-relativistic, with no spin–orbit coupling, and so has no g shift and no orbital term. It has no vibrations either. Nuclear spins, moments and abundances are from EasySpin's table, after Stone (IAEA INDC(NDS)-0658 and 0650).", "lab_check": "For transition-metal guests' own nuclei, the method missed its check against 28 measured couplings: HSE06's median error in a coupling's size was 39%, with 8 within 30%. DD-PBE0's was 39%, r²SCAN's 51% and PBEsol's 48%. Even the 16 d³ and d⁵ ions of V to Fe, which have little orbital moment, were all too small in size in HSE06, by 30 to 57%. The 5 d⁷ and d⁸ ions of Co, Ni and Cu, whose orbital term is left out, were all too large, by 15 to 216%. For nuclei other than transition-metal guests' own, the method passed its check against 73 measured couplings of 45 centres: HSE06's median error in a coupling's size was 7%, with 65 within 30%. DD-PBE0's was 7%, r²SCAN's 10% and PBEsol's 19%. HSE06's median error in 16 measured quadrupole couplings' sizes was 8%, and 58 of 71 centres had the point group of their source's model. Signs weren't checked, and many of the measured values were read from abstracts or from others' tables. Another 8 measured centres have no finished calculation.", "known_error": "In tests in HSE06 on a few centres, the largest coupling of the atom with the most spin changed by up to 7% in a cell twice as large (5 centres, in SiC, AlN, Si₃N₄ and HfO₂), by up to 3% with a higher cutoff and finer grids (9 centres), and by under 1% when relaxed further (10). In the first two of those tests, weaker couplings changed by up to 11% and 6%. All of those were at the Γ point. For five more centres in smaller cells of InGaZnO₄, In₂O₃ and ZnO, three of them at a mean-value point, the higher cutoff and finer grids changed none by over 4%. In narrower gaps the spin reaches further, and the errors are larger: for Se⁺ in Si, in PBEsol, 512 sites on a mesh changed the nearest Si's coupling by about 20%, and a weaker one by over a factor of two. Each PAW file was tested on a few small radicals or free ions, against all-electron X2C in PySCF in the same functional, with the coupling's operator by our own code. Each isotope below has VASP's error in a for the worst test with s-like spin, and for the worst with pure p or d spin, whose a comes from polarisation alone, where there was such a test. Those errors are percentages of the all-electron HSE06 value, and a positive one lies on the side away from zero. With p or d spin, much of r²SCAN's and PBEsol's difference from HSE06 in a is this error in the core's treatment, so b and the atoms' spins compare the functionals more fairly. The field gradients weren't tested in that way. Quadrupole couplings of B, Zn, Ga, Ge and In may be somewhat off. Searching 47 defects again, with three times the random moves, found a state that was over 0.1 eV lower at 5 of their 154 stable charges (3%), all in oxides.", "definitions": "Couplings are for H = S·A·I, with the state's whole spin S, and include the sign of the isotope's magnetic moment. The isotropic part a is the contact term. The axial part b is half of the dipolar principal value of largest size, so an axial tensor has a + 2b along its axis and a − b across it. At g = 2, 28.0 MHz splits a line by 1 mT. Vzz is the electric field gradient's principal value of largest size, and η is |Vxx − Vyy|/|Vzz|. In the methods other than HSE06, b and Vzz are from the principal values whose axes lie nearest to HSE06's. An atom's spin is the net spin, in electrons, of all the space that is nearer to it than to any other atom, so a vacancy's is shared among its neighbours. The parts by angular momentum are those within its PAW sphere, which misses much of a diffuse orbital and can take in some of a neighbour's. Places are in Å from the defect's middle. They and the axes are in the Cartesian frame of the primitive cell below. A small v is a vacancy.", "notes": ["In the search this charge was never the lowest, at any Fermi level in the gap, so it would be seen only out of equilibrium, as after light or irradiation.", "The quadrupole coupling of Al may be somewhat too small, through its PAW file."], "structure_in_HSE06": {"in_words": "One Ag lies between the sites, with 2 Al at 2.17 to 2.41 Å and 6 O at 2.22 to 2.27 Å. Of the host's other atoms, these have drawn apart: O–Al from 1.86 to 2.46 Å, Al–O from 1.86 to 2.45 Å and Al–O from 1.86 to 2.46 Å.", "atoms_as_element_x_y_z_spin": ["Ag 0.00 0.00 0.00 0.18", "Al 0.00 0.00 2.17 0.31", "O 1.12 1.73 0.84 0.11", "O -2.06 0.11 0.84 0.11", "O 0.93 -1.84 0.84 0.11", "O -0.80 1.53 -1.47 0.01", "O 1.73 -0.07 -1.47 0.01", "O -0.92 -1.46 -1.47 0.01", "Al 0.00 0.00 -2.41 0.00"]}, "spin_on_all_atoms_by_element": {"HSE06": {"Ag": 0.18, "Al": 0.35, "O": 0.47}, "DD-PBE0": {"Ag": 0.18, "Al": 0.35, "O": 0.46}, "r²SCAN": {"Ag": 0.18, "Al": 0.34, "O": 0.48}, "PBEsol": {"Ag": 0.17, "Al": 0.32, "O": 0.51}}, "isotopes": {"¹⁰⁷Ag": {"I": "1/2", "γ/2π_MHz/T": -1.731, "natural_abundance_percent": 51.839, "tests_on_radicals": {"with pure d spin": {"all_electron_a_in_HSE06_MHz": 108, "VASP's_error_percent": {"HSE06": 2}}, "with s-like spin": {"all_electron_a_in_HSE06_MHz": -1759, "VASP's_error_percent": {"HSE06": 1, "r²SCAN": 1, "PBEsol": 0}}, "VASP's_error_in_b_in_HSE06_percent": 1}}, "²⁷Al": {"I": "5/2", "γ/2π_MHz/T": 11.103, "Q_barn": 0.1466, "natural_abundance_percent": 100.0, "tests_on_radicals": {"with s-like spin": {"all_electron_a_in_HSE06_MHz": 640, "VASP's_error_percent": {"HSE06": -1, "r²SCAN": -5, "PBEsol": 0}}, "with pure p spin": {"all_electron_a_in_HSE06_MHz": -118, "VASP's_error_percent": {"HSE06": 4, "r²SCAN": 11, "PBEsol": -4}}, "VASP's_error_in_b_in_HSE06_percent": 0}}, "¹⁷O": {"I": "5/2", "γ/2π_MHz/T": -5.774, "Q_barn": -0.0256, "natural_abundance_percent": 0.038, "tests_on_radicals": {"with s-like spin": {"all_electron_a_in_HSE06_MHz": -275, "VASP's_error_percent": {"HSE06": 3, "r²SCAN": 15, "PBEsol": 6}}, "with pure p spin": {"all_electron_a_in_HSE06_MHz": -58.8, "VASP's_error_percent": {"HSE06": 5, "r²SCAN": 69, "PBEsol": 19}}, "VASP's_error_in_b_in_HSE06_percent": 2}}}, "about_the_shells": "No symmetry was imposed on the runs. The approximate point group has those of the crystal's operations that keep the nearby atoms within 0.07 Å (0.2 Å in a flexible network, if its bonds match), and the main spins and their couplings within 15%, in HSE06 or on a mesh if one was run. Spins and tensors are averaged over it, since the supercell and its k-point often have less symmetry than the defect. Where they split like nuclei by more than that, the group found is too low. A shell is the nuclei of one element that lie about as far from the defect's middle and whose principal values match within about 5% of the largest, by symmetry or by chance. Its values are their mean, and its place, neighbours and axis are those of one of them. Only the defect's own atoms, those with the most spin and the most strongly coupled are given, and none that lies nearly as close to the defect's image in the next cell. The values are for one frozen structure, whose spin can be gathered on fewer atoms than ESR finds. A real centre that hops or tunnels between like distortions shows their average, and one on another of the host's sites may differ.", "approximate_point_group": "C3", "shells": [{"nucleus": "¹⁰⁷Ag", "count": 1, "role": "the defect's own", "place_Å": "0.00 0.00 0.00", "from_the_nearest_atom_with_the_most_spin_Å": 2.17, "neighbours": "2 Al at 2.17 to 2.41 Å and 6 O at 2.22 to 2.27 Å", "spin_on_each_atom": {"HSE06": 0.183, "DD-PBE0": 0.185, "r²SCAN": 0.178, "PBEsol": 0.167}, "spin_in_its_sphere_in_HSE06": {"s": 0.058, "p": 0.025, "d": 0.014, "f": 0.004}, "isotropic_a_MHz": {"HSE06": -621, "DD-PBE0": -622, "r²SCAN": -642, "PBEsol": -573}, "core's_part_of_a_in_HSE06_MHz": -2.3, "axial_b_MHz": {"HSE06": -21.7, "DD-PBE0": -23.4, "r²SCAN": -21.4, "PBEsol": -14.7}, "principal_values_in_HSE06_MHz": [-665, -599, -599], "axis_of_b_in_HSE06": "0.00 0.00 1.00"}, {"nucleus": "²⁷Al", "count": 1, "role": "the one with the most spin in HSE06", "place_Å": "0.00 0.00 2.17", "neighbours": "3 O at 1.78 Å and 1 Ag at 2.17 Å", "spin_on_each_atom": {"HSE06": 0.314, "DD-PBE0": 0.328, "r²SCAN": 0.308, "PBEsol": 0.246}, "spin_in_its_sphere_in_HSE06": {"s": 0.134, "p": 0.091, "d": 0.005}, "isotropic_a_MHz": {"HSE06": 1285, "DD-PBE0": 1340, "r²SCAN": 1220, "PBEsol": 1015}, "axial_b_MHz": {"HSE06": 35.5, "DD-PBE0": 37.5, "r²SCAN": 34.7, "PBEsol": 26.3}, "principal_values_in_HSE06_MHz": [1356, 1249, 1249], "axis_of_b_in_HSE06": "0.00 0.00 1.00", "quadrupole_coupling_eQVzz/h_MHz": {"HSE06": -18.4, "DD-PBE0": -19.0, "r²SCAN": -18.1, "PBEsol": -15.4}, "η_in_HSE06": 0.0}, {"nucleus": "¹⁷O", "count": 3, "place_Å": "1.12 1.73 0.84", "from_the_nearest_atom_with_the_most_spin_Å": 2.46, "neighbours": "3 Al at 1.80 to 1.90 Å and 1 Ag at 2.22 Å", "spin_on_each_atom": {"HSE06": 0.108, "DD-PBE0": 0.109, "r²SCAN": 0.108, "PBEsol": 0.103}, "spin_in_its_sphere_in_HSE06": {"s": 0.016, "p": 0.074}, "isotropic_a_MHz": {"HSE06": -150, "DD-PBE0": -152, "r²SCAN": -152, "PBEsol": -141}, "core's_part_of_a_in_HSE06_MHz": 10.9, "axial_b_MHz": {"HSE06": -16.0, "DD-PBE0": -16.1, "r²SCAN": -15.8, "PBEsol": -14.5}, "principal_values_in_HSE06_MHz": [-182, -135, -134], "axis_of_b_in_HSE06": "0.57 0.82 -0.03", "quadrupole_coupling_eQVzz/h_MHz": {"HSE06": 2.52, "DD-PBE0": 2.63, "r²SCAN": 2.43, "PBEsol": 1.9}, "η_in_HSE06": 0.85}, {"nucleus": "¹⁷O", "count": 3, "place_Å": "-0.79 1.28 3.12", "from_the_nearest_atom_with_the_most_spin_Å": 1.78, "neighbours": "4 Al at 1.78 to 2.10 Å", "spin_on_each_atom": {"HSE06": 0.021, "DD-PBE0": 0.021, "r²SCAN": 0.019, "PBEsol": 0.019}, "spin_in_its_sphere_in_HSE06": {"s": 0.003, "p": 0.012}, "isotropic_a_MHz": {"HSE06": -33.5, "DD-PBE0": -32.6, "r²SCAN": -33.3, "PBEsol": -37.6}, "core's_part_of_a_in_HSE06_MHz": 1.74, "axial_b_MHz": {"HSE06": -3.19, "DD-PBE0": -3.3, "r²SCAN": -3.02, "PBEsol": -2.58}, "principal_values_in_HSE06_MHz": [-39.9, -30.4, -30.2], "axis_of_b_in_HSE06": "-0.32 0.38 0.87", "quadrupole_coupling_eQVzz/h_MHz": {"HSE06": 2.87, "DD-PBE0": 2.88, "r²SCAN": 2.76, "PBEsol": 2.65}, "η_in_HSE06": 0.41}, {"nucleus": "¹⁷O", "count": 3, "place_Å": "-3.95 1.45 0.83", "from_the_nearest_atom_with_the_most_spin_Å": 4.42, "neighbours": "4 Al at 1.80 to 2.00 Å", "spin_on_each_atom": {"HSE06": 0.004, "DD-PBE0": 0.004, "r²SCAN": 0.005, "PBEsol": 0.006}, "spin_in_its_sphere_in_HSE06": {"s": 0.001, "p": 0.002}, "isotropic_a_MHz": {"HSE06": -8.86, "DD-PBE0": -7.88, "r²SCAN": -10.4, "PBEsol": -14.3}, "core's_part_of_a_in_HSE06_MHz": 0.27, "axial_b_MHz": {"HSE06": -0.66, "DD-PBE0": -0.64, "r²SCAN": -0.68, "PBEsol": -0.7}, "principal_values_in_HSE06_MHz": [-10.2, -8.24, -8.17], "axis_of_b_in_HSE06": "0.78 -0.63 -0.07", "quadrupole_coupling_eQVzz/h_MHz": {"HSE06": -2.34, "DD-PBE0": -2.35, "r²SCAN": -2.25, "PBEsol": -2.18}, "η_in_HSE06": 0.89}, {"nucleus": "¹⁷O", "count": 3, "place_Å": "-1.65 2.62 0.81", "from_the_nearest_atom_with_the_most_spin_Å": 3.39, "neighbours": "4 Al at 1.86 to 1.99 Å", "spin_on_each_atom": {"HSE06": 0.006, "DD-PBE0": 0.006, "r²SCAN": 0.006, "PBEsol": 0.007}, "spin_in_its_sphere_in_HSE06": {"s": 0.001, "p": 0.001}, "isotropic_a_MHz": {"HSE06": -7.22, "DD-PBE0": -6.24, "r²SCAN": -8.03, "PBEsol": -12.5}, "core's_part_of_a_in_HSE06_MHz": 0.1, "axial_b_MHz": {"HSE06": -0.61, "DD-PBE0": -0.61, "r²SCAN": -0.64, "PBEsol": -0.54}, "principal_values_in_HSE06_MHz": [-8.43, -6.62, -6.6], "axis_of_b_in_HSE06": "-0.58 0.81 -0.12", "quadrupole_coupling_eQVzz/h_MHz": {"HSE06": 2.43, "DD-PBE0": 2.44, "r²SCAN": 2.31, "PBEsol": 2.26}, "η_in_HSE06": 0.42}, {"nucleus": "¹⁷O", "count": 3, "place_Å": "1.73 -0.07 -1.47", "from_the_nearest_atom_with_the_most_spin_Å": 4.03, "neighbours": "4 Al at 1.92 to 2.11 Å and 1 Ag at 2.27 Å", "spin_on_each_atom": {"HSE06": 0.005, "DD-PBE0": 0.005, "r²SCAN": 0.006, "PBEsol": 0.009}, "spin_in_its_sphere_in_HSE06": {"p": 0.002}, "isotropic_a_MHz": {"HSE06": -4.75, "DD-PBE0": -3.22, "r²SCAN": -7.04, "PBEsol": -13.5}, "core's_part_of_a_in_HSE06_MHz": 0.24, "axial_b_MHz": {"HSE06": -1.12, "DD-PBE0": -1.1, "r²SCAN": -1.24, "PBEsol": -1.19}, "principal_values_in_HSE06_MHz": [-7.0, -3.89, -3.37], "axis_of_b_in_HSE06": "0.08 -0.06 0.99", "quadrupole_coupling_eQVzz/h_MHz": {"HSE06": 1.96, "DD-PBE0": 1.97, "r²SCAN": 1.91, "PBEsol": 1.79}, "η_in_HSE06": 0.53}], "agreement_between_methods": {"about": "Each is against HSE06. The overlap is 1 − Σ|s − s′|/Σ(|s| + |s′|) over all atoms, and is 1 where their spins are the same. The counts and the mean are over the shells above that have a principal value of 5 MHz or more in HSE06, and the mean is of the changes' sizes, in the principal value whose axis lies nearest to that of HSE06's largest.", "DD-PBE0": {"overlap_of_the_atoms'_spins": 0.98, "shells_with_the_same_sign_of_a": "7 of 7", "same_strongest_shell": true, "mean_change_in_the_largest_principal_value_percent": 7}, "r²SCAN": {"overlap_of_the_atoms'_spins": 0.98, "shells_with_the_same_sign_of_a": "7 of 7", "same_strongest_shell": true, "mean_change_in_the_largest_principal_value_percent": 10}, "PBEsol": {"overlap_of_the_atoms'_spins": 0.89, "shells_with_the_same_sign_of_a": "7 of 7", "same_strongest_shell": true, "mean_change_in_the_largest_principal_value_percent": 41}}, "host_crystal": {"space_group": "R-3c", "primitive_cell_Å": ["-4.7596 0.0000 0.0000", "2.3798 -4.1219 0.0000", "-2.3798 1.3740 4.3321"], "supercell_matrix": [[-2, -3, -1], [0, 2, -1], [3, 0, -1]], "nearest_image_Å": 12.7}, "run_times": ["a rough start in PBEsol or PBEsol+U, an HSE06 relaxation, and the couplings in HSE06 and then in the three other methods, in VASP (191 atoms): 5,105 s on 16 vCPUs (Intel Xeon)."]}